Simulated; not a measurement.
{"formula": "Y2Fe2Co15", "space_group": "R-3m", "property": "orbital make-up of the electronic states", "method": {"name": "r²SCAN, with Löwdin's projections of the states", "program": "our DFT code", "known_error": "In our tests on 61 crystals, our DFT code and VASP agreed within 0.05 eV on a centre and 1 point on a share nine times in ten, but another choice of orbitals often changes a share by 10 to 60% of itself, and typically moves a centre by 0.1 eV, or by 0.3 for an early metal's d and 0.7 for a metal's p."}, "notes": ["Our DFT code projects the states on free atoms' orbitals, made orthogonal by Löwdin's method, and our own script averages over energy, so counts and shares are approximate.", "A shell's centre is the mean energy of the middle 80% of its filled states, over all its element's atoms, and its marks are the means around their 10% and 90% points. Its count includes its share of the bonds, so a formally empty shell has one too.", "Energies are from the Fermi level, and states are counted down to −12 eV, or −17 for Y 4d. A shell may have gaps between its marks, so its centre is a mean and needn't be a level. Weight in a distant band can pull a mark far out, and the centre too.", "Densities of states are of both spins, and are converged to about 5%, except beside narrow peaks and in dips. Those at the Fermi level are averaged over about 0.1 eV, so beside a steep edge they take in its tail.", "The rest of the states lies in shells that aren't named, such as most elements' outer s, or in no orbital, as between the atoms. Most metals' empty p shells aren't projected on, so their neighbours' counts and shares take in part of that weight.", "The d shell of Y is wide enough to take in part of the neighbours' states, so its weight in the filled states and at the Fermi level can be too high.", "The remaining notes are on the crystal's structure and ground state.", "r²SCAN puts the magnetic metals Cr, Fe and Co too low in energy beside many of their compounds, so one that has been made can seem unstable, most of all where that element is among its competing phases.", "r²SCAN can give a metal moments that are too large, or that the real one lacks, and can choose the wrong order."], "structure": {"cell": {"a": 8.309, "c": 12.107}, "sites": [["Y", "6c", 0, 0, 0.3468], ["Fe", "6c", 0, 0, 0.098], ["Co", "9d", 0.5, 0, 0.5], ["Co", "18f", 0.2869, 0, 0], ["Co", "18h", 0.1662, 0.8338, 0.1799]], "relaxed_in": "r²SCAN", "starting_structure": "a calculated one from the Open Quantum Materials Database"}, "values": {"filled_shells": {"Y 4d": {"electrons_per_atom": 2.4, "centre_eV": -2.76, "lower_mark_eV": -5.4, "upper_mark_eV": -0.6}, "Fe 3d": {"electrons_per_atom": 6.7, "centre_eV": -3.07, "lower_mark_eV": -5.1, "upper_mark_eV": -1.2}, "Co 3d": {"electrons_per_atom": 7.8, "centre_eV": -2.84, "lower_mark_eV": -4.8, "upper_mark_eV": -1.0}}, "states_at_the_fermi_level_per_eV_per_atom": 0.66, "mean_states_per_eV_per_atom_in_ranges_from_the_fermi_level": {"−1.5 to 0 eV": 0.81, "−0.3 to 0 eV": 0.72, "0 to 0.3 eV": 0.88, "0 to 1.5 eV": 1.13}, "shares_at_the_fermi_level_percent": {"Co 3d": 73, "Fe 3d": 7, "Y 4d": 6, "the rest": 14}, "states_at_the_fermi_level_per_eV_per_atom_of_its_element": {"Y 4d": 0.38, "Fe 3d": 0.45, "Co 3d": 0.61}}, "ground_state": {"method": "r²SCAN", "program": "our DFT code", "energy_above_hull_meV_per_atom": 18, "magnetic_order": "ferromagnetic"}, "notes_on_the_results": {"notes": ["Within 1.5 eV of the Fermi level the density of states, per eV and atom and averaged over about 0.1 eV, is highest (1.40) at +0.85 eV. Within 1.5 eV of the Fermi level it is lowest (0.62) at −1.05 eV."]}, "run_times": {"this_property": ["Our DFT code, r²SCAN single point with density of states (19 atoms, 6×6×6 k-mesh, 11×11×11 k-mesh for the density of states, spin-polarised): 3.3 min on 16 vCPUs (Intel Xeon)."]}}